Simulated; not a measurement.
{"material": "amorphous SiO₂/largely crystalline HfO₂ with an oxide layer of Tm", "family": "dipole layers between amorphous silica and largely crystalline hafnia", "design": {"dopant": "Tm", "codopant": null, "share": 50}, "added_cations_1e14_per_cm2": {"Tm": 7.26}, "method": "Learned potentials made this structure. NEP89 quenched the two films, and PET-MAD relaxed them, and then, with every mass set to 25 u, melted the middle of the stack at 5000 K, held it at 3200 K for 4.5 ps, cooled it to 1400 K in 9 ps and then to 100 K, and relaxed it. r²SCAN in our DFT code at 500 eV (PAW, Γ point, dipole correction) then relaxed it for up to 12 steps, towards 0.12 eV/Å. Atoms tagged 0 stayed where the potentials put them, and those tagged 2 moved as one body. The undoped stacks' and crystalline oxides' values were calculated beforehand in our DFT code, with the same PAW files. A threshold shift is the vacuum step of a blank, which is the same stack with a layer of HfO₂, less this stack's. The learned potential is poor for open 4f shells, so it melted Lu in place of Tm, and only the DFT relaxation tells the two apart. There Tm is trivalent, with its 4f electrons held in the core, so their levels are left out of the gap.", "check_against_measurements": "This method missed its check: for six elements, differences between mean shifts were 0.32 V off, where 0.25 was allowed and predicting no change gives 0.44. That supports a large change's direction, and not its size. The other quantities are unchecked. No measured shift was compared for Tm.", "limits": "There is no silicon channel, gate metal or fixed charge, and the layer was put at the interface by hand. The potentials have no explicit long-range electrostatics. PET-MAD's energies favour large dipoles more than r²SCAN's do, so it probably exaggerates differences between layers. The slab's free faces can set its gap. The melt's height is fixed by an assumed volume for each oxide, which the added thickness mostly repeats.", "note": "This is one small glass. Its step scatters from glass to glass by 0.6 to 1.2 V, depending on the layer, so only the mean of many is a prediction. A state's shares are as our DFT code divides it among the atoms, and another division would give other shares.", "caution": "Some of these results are doubtful; see the notes after them.", "zero_of_the_shifts": "The blank only adds HfO₂ to HfO₂, which should shift nothing, yet its vacuum step lies 0.26 ± 0.05 V from that of the stack with no layer, for an unknown cause. So the zero of these shifts is unsure by about that much, and those from the blank were mostly more negative than the measured ones.", "threshold_shift_of_all_cells_V": {"mean": -0.266, "standard_error": 0.083, "cells": 126, "mean_from_the_stack_with_no_layer": -0.01}, "r2SCAN": {"vacuum_step_hafnia_less_silica_eV": -1.169, "slab_gap_eV": 4.412, "highest_filled_state_shares": {"Si": 0.01, "O": 0.95, "Hf": 0.03, "Tm": 0.01}, "lowest_empty_state_shares": {"Si": 0.01, "O": 0.43, "Hf": 0.47, "Tm": 0.1}, "threshold_shift_V": 0.207, "largest_force_left_eV_per_angstrom": 0.132, "dopants": {"Tm": {"effective_coordination_number": 5.1, "oxygen_bond_angstrom": 2.207, "share_of_its_oxygens_on_Si": 0.47, "share_of_its_oxygens_on_Hf": 0.66}}, "Si_O_Si_bridges": 40, "oxygens_on_one_Si": 16, "O_O_bonds": 0}, "structure_from_the_learned_potentials": {"cell_angstrom": [10.5, 10.5, 29.0], "elements": "Si O Si O O Si Si O Si O O O O Si O Si O O O O Si O Si O O Si Si Si O O O O Si O O Si O O O Si O O O Si O Si O O O O O O O Si Si O O O O O O O Si Si Si O Si O O Si O O Hf Hf Hf Hf Hf O O O Hf Hf O Hf Hf O O O O O O Hf O O O O O O Hf Hf O Hf O O O O O O Hf O O O Hf O Hf O Hf Hf O O O O O Hf O Hf O O O O O Hf Hf O Hf Hf O O O O O O O O O Tm O Tm O O Tm O O O Tm O Tm Tm O O Tm O Tm O", "tags": "11110010100100000000010111100001010100101010001010110011000111111111001122212222211122112112121211111212111212122212112122121212122112212111212211111111111111111111", "positions_angstrom": [[7.536, 4.922, 9.033], [5.271, 4.378, 12.406], [0.752, 2.25, 11.794], [7.83, 4.008, 15.846], [0.617, 8.298, 5.717], [5.634, 7.336, 8.398], [4.533, 4.729, 13.775], [6.863, 6.361, 8.847], [1.713, 9.677, 15.213], [8.092, 10.269, 7.794], [0.619, 5.64, 5.853], [5.05, 7.926, 9.787], [3.835, 1.949, 5.227], [0.667, 4.243, 6.683], [4.625, 6.351, 7.572], [8.202, 0.136, 6.199], [4.425, 3.103, 7.468], [7.179, 9.641, 5.387], [0.771, 4.534, 8.282], [8.822, 2.155, 8.428], [4.677, 1.736, 8.307], [4.439, 3.389, 14.79], [8.435, 2.931, 7.061], [2.797, 8.945, 9.005], [3.101, 5.432, 13.844], [1.201, 7.188, 11.296], [3.446, 1.062, 11.108], [1.352, 7.004, 6.313], [7.817, 1.752, 6.076], [5.42, 7.312, 5.226], [9.778, 3.491, 6.361], [0.56, 8.283, 10.19], [3.579, 0.453, 5.87], [7.5, 2.786, 12.183], [2.006, 3.444, 6.25], [3.655, 8.538, 10.311], [9.753, 10.49, 5.719], [1.272, 7.04, 7.947], [2.826, 7.496, 11.216], [5.799, 8.831, 5.792], [2.709, 9.765, 13.921], [2.869, 7.014, 5.765], [1.444, 2.877, 13.09], [7.788, 0.97, 8.842], [6.238, 1.427, 8.631], [0.658, 9.84, 6.215], [6.762, 4.302, 10.305], [2.009, 0.063, 5.66], [9.084, 5.046, 9.488], [0.725, 9.852, 7.824], [7.999, 0.72, 10.437], [7.726, 0.436, 13.176], [3.978, 0.544, 7.448], [3.627, 3.347, 6.073], [9.519, 3.853, 15.989], [1.823, 1.175, 11.154], [5.976, 8.555, 7.385], [4.214, 4.76, 5.474], [7.401, 4.099, 7.584], [0.751, 7.193, 12.829], [9.844, 1.484, 12.278], [3.937, 1.767, 9.745], [6.855, 4.269, 11.936], [0.131, 4.638, 9.762], [8.202, 1.342, 11.938], [5.533, 5.581, 14.855], [1.248, 8.54, 8.734], [7.642, 5.346, 12.836], [4.566, 9.791, 5.309], [4.319, 6.324, 5.969], [0.277, 3.262, 10.611], [0.898, 5.744, 10.632], [6.817, 4.363, 22.243], [9.404, 2.61, 23.341], [4.154, 9.612, 23.334], [2.319, 4.502, 18.408], [9.406, 9.61, 23.339], [8.257, 0.864, 23.767], [5.408, 6.111, 21.758], [2.686, 6.112, 21.954], [1.57, 4.363, 22.245], [5.076, 6.074, 19.612], [4.084, 1.046, 19.409], [0.059, 2.66, 19.64], [9.403, 6.109, 23.341], [5.448, 4.366, 23.718], [9.217, 4.307, 19.958], [1.228, 4.421, 20.127], [0.198, 7.865, 23.707], [1.234, 9.514, 18.167], [4.606, 3.053, 17.399], [1.57, 7.863, 22.238], [1.128, 6.159, 18.187], [8.256, 4.363, 23.769], [9.586, 3.521, 17.612], [0.197, 4.358, 23.715], [6.877, 2.546, 18.124], [9.05, 9.541, 18.064], [2.435, 7.868, 18.286], [4.543, 10.206, 13.49], [6.588, 0.892, 20.063], [6.819, 7.858, 22.239], [2.452, 4.459, 16.309], [2.683, 2.615, 21.957], [5.136, 0.472, 15.277], [3.864, 7.703, 19.788], [7.263, 7.646, 16.303], [0.159, 2.605, 21.759], [5.288, 2.606, 19.555], [7.938, 6.109, 21.947], [6.509, 7.645, 19.832], [5.404, 2.621, 21.758], [6.82, 0.863, 22.239], [2.683, 9.614, 21.946], [4.552, 4.851, 16.516], [5.446, 0.864, 23.706], [7.849, 7.938, 18.258], [10.425, 9.621, 19.656], [8.257, 7.856, 23.767], [6.535, 4.379, 20.098], [7.933, 2.615, 21.953], [3.007, 7.867, 23.764], [2.117, 0.655, 15.951], [4.154, 2.614, 23.344], [8.794, 6.142, 18.15], [1.568, 0.863, 22.24], [9.323, 1.075, 19.523], [3.007, 0.861, 23.765], [1.251, 7.877, 20.091], [0.156, 9.614, 21.754], [5.448, 7.863, 23.71], [7.841, 4.389, 18.448], [7.798, 0.672, 18.286], [3.006, 4.366, 23.774], [4.155, 6.113, 23.343], [10.263, 6.168, 19.71], [5.406, 9.609, 21.751], [1.258, 0.854, 20.104], [3.946, 4.291, 19.668], [6.097, 5.464, 17.83], [0.163, 6.108, 21.76], [1.539, 2.659, 18.199], [0.197, 0.858, 23.713], [7.93, 9.61, 21.957], [10.283, 2.621, 15.263], [7.702, 6.002, 14.839], [4.208, 1.494, 12.446], [5.043, 9.582, 19.604], [6.495, 9.632, 18.016], [9.992, 5.309, 15.366], [5.505, 8.977, 16.125], [9.232, 7.903, 19.92], [3.932, 9.917, 11.176], [3.689, 6.151, 17.818], [9.278, 0.75, 14.639], [3.862, 9.261, 17.678], [1.377, 6.405, 14.64], [6.133, 2.213, 15.915], [5.379, 8.575, 14.08], [7.872, 0.981, 16.256], [2.48, 0.713, 18.101], [0.155, 9.778, 14.855], [2.126, 2.682, 15.019], [1.985, 8.147, 15.888]]}, "structure_after_r2SCAN": {"cell_angstrom": [10.5, 10.5, 29.0], "elements": "Si O Si O O Si Si O Si O O O O Si O Si O O O O Si O Si O O Si Si Si O O O O Si O O Si O O O Si O O O Si O Si O O O O O O O Si Si O O O O O O O Si Si Si O Si O O Si O O Hf Hf Hf Hf Hf O O O Hf Hf O Hf Hf O O O O O O Hf O O O O O O Hf Hf O Hf O O O O O O Hf O O O Hf O Hf O Hf Hf O O O O O Hf O Hf O O O O O Hf Hf O Hf Hf O O O O O O O O O Tm O Tm O O Tm O O O Tm O Tm Tm O O Tm O Tm O", "tags": "11110010100100000000010111100001010100101010001010110011000111111111001122212222211122112112121211111212111212122212112122121212122112212111212211111111111111111111", "positions_angstrom": [[7.611, 4.963, 8.959], [5.373, 4.365, 12.023], [0.586, 2.277, 11.617], [7.878, 3.652, 15.501], [0.617, 8.298, 5.717], [5.634, 7.336, 8.398], [4.686, 4.66, 13.42], [6.863, 6.361, 8.847], [1.698, 9.263, 14.844], [8.092, 10.269, 7.794], [0.619, 5.64, 5.853], [5.07, 7.962, 9.775], [3.835, 1.949, 5.227], [0.667, 4.243, 6.683], [4.625, 6.351, 7.572], [8.202, 0.136, 6.199], [4.425, 3.103, 7.468], [7.179, 9.641, 5.387], [0.771, 4.534, 8.282], [8.822, 2.155, 8.428], [4.677, 1.736, 8.307], [4.6, 3.25, 14.347], [8.435, 2.931, 7.061], [2.797, 8.919, 8.913], [3.277, 5.364, 13.534], [1.246, 7.14, 11.263], [3.246, 1.093, 11.026], [1.352, 7.004, 6.313], [7.817, 1.752, 6.076], [5.42, 7.312, 5.226], [9.778, 3.491, 6.361], [0.584, 8.264, 10.192], [3.579, 0.453, 5.87], [7.353, 2.579, 12.159], [2.006, 3.444, 6.25], [3.642, 8.54, 10.218], [9.753, 10.49, 5.719], [1.272, 7.04, 7.947], [2.856, 7.506, 11.153], [5.799, 8.831, 5.792], [2.685, 9.304, 13.548], [2.869, 7.014, 5.765], [1.344, 2.992, 12.821], [7.788, 0.97, 8.842], [6.238, 1.427, 8.631], [0.658, 9.84, 6.215], [7.007, 4.081, 10.142], [2.009, 0.063, 5.66], [9.134, 5.289, 9.362], [0.725, 9.852, 7.824], [7.983, 0.596, 10.39], [7.689, 0.224, 13.057], [3.978, 0.544, 7.448], [3.627, 3.347, 6.073], [9.563, 3.45, 15.645], [1.632, 1.21, 10.903], [5.976, 8.555, 7.385], [4.214, 4.76, 5.474], [7.401, 4.099, 7.584], [0.788, 7.02, 12.778], [9.783, 1.4, 12.179], [3.941, 1.814, 9.766], [6.97, 4.113, 11.748], [0.096, 4.704, 9.717], [8.15, 1.196, 11.882], [5.691, 5.424, 14.531], [1.232, 8.529, 8.72], [7.83, 5.147, 12.598], [4.566, 9.791, 5.309], [4.319, 6.324, 5.969], [-0.009, 3.3, 10.52], [0.994, 5.702, 10.57], [6.76, 4.048, 21.779], [9.347, 2.295, 22.877], [4.097, 9.297, 22.87], [2.313, 4.175, 17.91], [9.349, 9.294, 22.875], [8.2, 0.548, 23.303], [5.35, 5.796, 21.294], [2.629, 5.797, 21.49], [1.513, 4.048, 21.781], [5.041, 5.782, 19.178], [4.053, 0.756, 18.955], [0.041, 2.356, 19.166], [9.346, 5.794, 22.876], [5.391, 4.051, 23.254], [9.187, 4.014, 19.543], [1.209, 4.117, 19.639], [0.14, 7.55, 23.243], [1.2, 9.203, 17.706], [4.578, 2.786, 16.935], [1.513, 7.548, 21.773], [1.115, 5.834, 17.684], [8.199, 4.048, 23.305], [9.58, 3.126, 17.271], [0.14, 4.043, 23.251], [6.839, 2.242, 17.697], [9.02, 9.243, 17.65], [2.408, 7.559, 17.836], [4.461, 9.945, 13.173], [6.539, 0.584, 19.629], [6.762, 7.543, 21.775], [2.466, 4.139, 15.792], [2.626, 2.3, 21.493], [5.045, 0.235, 14.94], [3.831, 7.389, 19.347], [7.303, 7.418, 15.904], [0.102, 2.29, 21.295], [5.235, 2.313, 19.101], [7.881, 5.794, 21.483], [6.48, 7.333, 19.423], [5.347, 2.306, 21.294], [6.763, 0.548, 21.775], [2.626, 9.298, 21.482], [4.605, 4.607, 16.091], [5.389, 0.549, 23.242], [7.838, 7.629, 17.871], [10.404, 9.32, 19.198], [8.2, 7.541, 23.303], [6.497, 4.069, 19.652], [7.876, 2.299, 21.488], [2.95, 7.551, 23.3], [2.078, 0.29, 15.476], [4.097, 2.299, 22.88], [8.775, 5.816, 17.683], [1.511, 0.547, 21.776], [9.3, 0.766, 19.112], [2.95, 0.546, 23.301], [1.217, 7.55, 19.624], [0.099, 9.299, 21.29], [5.39, 7.548, 23.246], [7.822, 4.068, 18.041], [7.759, 0.364, 17.915], [2.949, 4.051, 23.31], [4.098, 5.798, 22.879], [10.255, 5.845, 19.235], [5.349, 9.293, 21.287], [1.236, 0.541, 19.629], [3.918, 4.001, 19.202], [6.108, 5.19, 17.406], [0.106, 5.793, 21.296], [1.542, 2.35, 17.733], [0.14, 0.543, 23.249], [7.873, 9.295, 21.493], [10.328, 2.229, 14.942], [7.889, 5.742, 14.611], [3.72, 1.424, 12.532], [4.995, 9.28, 19.165], [6.48, 9.309, 17.62], [10.021, 4.928, 15.085], [5.515, 8.696, 15.736], [9.217, 7.578, 19.473], [3.872, 9.984, 11.015], [3.676, 5.865, 17.35], [9.358, 0.372, 14.418], [3.837, 8.984, 17.258], [1.455, 5.947, 14.467], [6.198, 1.94, 15.473], [5.399, 8.381, 13.67], [7.856, 0.655, 15.907], [2.455, 0.4, 17.635], [0.13, 9.278, 14.545], [2.417, 2.32, 14.455], [2.039, 7.785, 15.588]]}, "notes_on_the_results": {"known_limit": "Where our DFT code holds a lanthanide's 4f shell in the core, it uses pslibrary's PAW files with an added f projector. That projector was set by agreement with VASP, so a repeat in VASP isn't wholly independent. "}, "run_times": ["melt and quench of 2 cells with the learned potential PET-MAD, 64 runs (164 atoms): 2,026 to 4,630 s each on 4 vCPUs (AMD EPYC, Intel Xeon).", "r²SCAN relaxation in our DFT code, 127 runs (164 atoms): 117 to 1,345 s each on 16 vCPUs (AMD EPYC, Intel Xeon).", "HSE06 single point in our DFT code, 4 runs (164 atoms): 503 to 930 s each on 16 vCPUs (AMD EPYC, Intel Xeon)."]}